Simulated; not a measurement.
{"formula": "Sr2Pt7GaP3", "space_group": "I-4m2", "property": "relaxed structure and formation energy", "method": {"name": "r²SCAN", "program": "our DFT code", "known_error": "On compounds other than oxides and halides in our tests, it missed measured formation enthalpies by 0.06 eV per atom and volumes by 1.6% on average. Its competing phases and elements may have used any of our builds. Put on one zero, their energies agreed within 0.13 meV per atom in nine of ten, but about one magnetic run in fifty ended in another state."}, "notes": ["A learned potential took the relaxation's first steps, and DFT finished it. No distortion of lower symmetry was looked for, except any that an order of spins or orbitals brings, so the crystal may be unstable against one.", "The values with spin–orbit coupling rest on a further run, with no atom moved. All the others leave it out. In our tests on six compounds, our DFT code and VASP differed by 0.01 eV per atom on average in the coupling's effect on the formation energy.", "The hull is built from a list of measured and predicted phases of these elements, in the same method. Most of those were relaxed by a learned potential and then loosely by DFT, which in a few left the potential's cell as it was.", "In our tests the cohesive energies of 22 transition metals missed by 0.4 eV per atom on average, and a compound carries its elements' errors in proportion.", "The states at the Fermi level are averaged over about 0.1 eV.", "A label such as Pt1 counts that element's sites, in the structure's order.", "Our list of phases has no other structure of this formula, so none was compared."], "values": {"formation_energy_eV_per_atom": -0.886, "energy_above_hull_meV_per_atom": 23, "cohesive_energy_eV_per_atom": 5.22, "band_gap_eV": 0.0, "states_at_fermi_level_per_eV_per_atom": 0.34, "unenhanced_sommerfeld_coefficient_mJ_per_K2_per_mol_of_atoms": 0.79, "density_g_per_cm3": 12.48, "volume_Å3_per_atom": 17.43, "magnetic_order": "none", "formation_energy_with_spin_orbit_eV_per_atom": -0.855, "band_gap_with_spin_orbit_eV": 0.0, "states_at_fermi_level_with_spin_orbit_per_eV_per_atom": 0.31, "dimensions_of_bonding": 3, "is_polar": false, "nearest_neighbours_Å": {"Pt–P": 2.35, "Pt–Ga": 2.79, "Pt–Pt": 2.79, "Sr–P": 3.08}, "neighbours": {"Sr": "6 P (2 at 3.08 and 4 at 3.14 Å) and 4 Pt at 3.10 Å [SrP₆ trigonal prism]", "Pt1": "8 Pt (4 at 2.79 and 4 at 2.83 Å) and 4 Ga at 2.89 Å", "Pt2": "3 P (1 at 2.35 and 2 at 2.36 Å) [PtP₃ trigonal plane]", "Pt3 and Pt4": "2 P at 2.42 to 2.45 Å (113 to 115° apart), 6 Pt at 2.79 to 2.89 Å and 2 Ga at 2.79 to 2.83 Å", "Ga": "12 Pt (4 at 2.79, 4 at 2.83 and 4 at 2.89 Å) [cuboctahedron]", "P1": "4 Pt at 2.36 Å and 4 Sr at 3.08 Å", "P2": "5 Pt (1 at 2.35, 2 at 2.42 and 2 at 2.45 Å) and 4 Sr at 3.14 Å"}, "lowest_mixture_of_other_formulas": [{"formula": "SrPt3P", "space_group": "P4/nmm", "share_of_atoms": 0.641, "formation_energy_eV_per_atom": -0.937, "structure_is_from": "our own calculations"}, {"formula": "SrPt4P6", "space_group": "C2/c", "share_of_atoms": 0.188, "formation_energy_eV_per_atom": -0.93, "structure_is_from": "the Materials Project"}, {"formula": "PtGa", "space_group": "P6_3/mmc", "share_of_atoms": 0.12, "formation_energy_eV_per_atom": -0.708, "structure_is_from": "Alexandria"}, {"formula": "SrPt3Ga2", "space_group": "P6/mmm", "share_of_atoms": 0.051, "formation_energy_eV_per_atom": -0.947, "structure_is_by_analogy": true}], "energy_above_that_mixture_meV_per_atom": 23}, "structure": {"cell": {"a": 4.086, "c": 27.154}, "sites": [["Sr", "4e", 0, 0, 0.3348], ["Pt", "2a", 0, 0, 0], ["Pt", "4e", 0, 0, 0.2062], ["Pt", "4f", 0, 0.5, 0.0698], ["Pt", "4f", 0, 0.5, 0.5719], ["Ga", "2b", 0, 0, 0.5], ["P", "2c", 0, 0.5, 0.25], ["P", "4e", 0, 0, 0.1196]], "relaxed_in": "r²SCAN", "before_relaxation": {"source": "a calculated one, made by putting other elements into a structure from the Materials Project or the Crystallography Open Database and relaxing it with the learned potential PET-OMat", "space_group": "I-4m2", "cell": {"a": 4.129, "c": 27.158}, "sites": [["Sr", "4e", 0, 0, 0.3348], ["Pt", "2a", 0, 0, 0], ["Pt", "4e", 0, 0, 0.2074], ["Pt", "4f", 0, 0.5, 0.0709], ["Pt", "4f", 0, 0.5, 0.5716], ["Ga", "2b", 0, 0, 0.5], ["P", "2c", 0, 0.5, 0.25], ["P", "4e", 0, 0, 0.1189]]}}, "notes_on_the_results": {"notes": ["Through its 6 P, Sr shares faces with 2 Sr, edges with 2 Sr and 9 Pt, and corners with 8 Sr (Sr–P–Sr 124 to 134°) and 10 Pt. Through its 3 P, Pt2 shares edges with 5 Sr, and corners with 2 Sr and 10 Pt (Pt–P–Pt 105 to 124°). Through their 2 P, Pt3 and Pt4 each share edges with 2 Sr, and corners with 4 Sr and 8 Pt (Pt–P–Pt 73 to 124°). That count leaves out Ga.", "The formation energy is relative to fcc Sr (ferromagnetic in r²SCAN, unlike the real metal; the moments lower that metal by about 8 meV per Sr atom), fcc Pt, α-Ga and black P (measured enthalpies usually start from red P or else from white P, which lies higher).", "No lower state came from starting with parallel or opposed spins."]}, "run_times": {"relaxation_and_ground_state": ["The learned potential PET-MAD, first guess at the structure, which DFT may not use (13 atoms): 16 s on 4 vCPUs (AMD EPYC).", "Our DFT code, r²SCAN single point, 9 runs (13 atoms): from 15 s (144 k-points, light settings) to 54 s (144 k-points, spin-polarised, light settings) on 4 vCPUs, summing to 4.7 min.", "Our DFT code, r²SCAN single point, 2 runs (26 atoms, 72 k-points, spin-polarised, light settings): 28 to 36 s each on 16 vCPUs (AMD EPYC).", "Our DFT code, r²SCAN relaxation (13 atoms, 243 k-points, 6 steps): 15 s on 16 vCPUs (AMD EPYC).", "Our DFT code, r²SCAN single point with band energies (13 atoms, 200 k-points, bands at 106 k-points): 19 s on 16 vCPUs (AMD EPYC).", "Our DFT code, r²SCAN single point with density of states (13 atoms, 147 k-points, 1,176-point k-mesh for the density of states): 17 s on 16 vCPUs (AMD EPYC).", "Our DFT code, r²SCAN+SOC single point with density of states (13 atoms, 147 k-points, 1,176-point k-mesh for the density of states): 44 s on 16 vCPUs (AMD EPYC).", "Together these used 62 vCPU-minutes."]}}